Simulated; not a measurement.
{"formula": "CsTl2ZnBr5", "space_group": "I4/mcm", "property": "refractive index and optical absorption", "method": {"name": "r²SCAN+rVV10 by independent particles, moved to HSE06's gap, without excitons, local fields, phonons or spin–orbit coupling", "program": "dft", "known_error": "In our tests on 54 crystals with direct gaps over 1.2 eV, it missed the refractive index measured below the gap by 3% on average, while Abbe numbers were about a quarter too high, and absorption near the edge was often only half the measured."}, "notes": ["If p, d or f levels of Tl form a band edge, spin–orbit coupling mixes them, which can brighten a weak or forbidden transition, though not one that parity forbids, and can shrink the spread between polarisations.", "The onsets share the error of HSE06's gap. In our tests on ten halides of Tl or Pb, HSE06 without spin–orbit coupling missed the measured gap by 0.3 eV on average, either way.", "In our tests on five halides of Tl or Pb, HSE06's gap with the coupling was 0.4 to 1.0 eV narrower than the measured one.", "Coordinates of k are in the reciprocal axes of the conventional cell.", "The remaining notes are on the crystal's structure and ground state.", "Without spin–orbit coupling, the gap in r²SCAN+rVV10 of a halide of Tl or Pb is typically about 10% too narrow.", "With spin–orbit coupling a gap in r²SCAN+rVV10 is usually too narrow, so it needn't be nearer the real one than the gap without."], "caution": "Some of these results are doubtful; see the notes after them.", "structure": {"cell": {"a": 8.871, "c": 14.949}, "sites": [["Cs", "4a", 0, 0, 0.25], ["Tl", "8h", 0.1567, 0.6567, 0], ["Zn", "4b", 0, 0.5, 0.25], ["Br", "4c", 0, 0, 0], ["Br", "16l", 0.1496, 0.6496, 0.3507]], "relaxed_in": "r²SCAN+rVV10", "starting_structure": "a calculated one from the Alexandria database"}, "values": {"refractive_index_at_long_wavelengths": 2.03, "electronic_permittivity": 4.11, "refractive_index_at_589_nm": 2.1, "refractive_index_at_589_nm_by_polarisation": {"across c": 2.11, "along c": 2.07}, "birefringence_at_long_wavelengths": 0.03, "birefringence_at_589_nm": 0.04, "abbe_number": 19, "onset_of_direct_absorption_at_1_per_μm_eV": 4.15, "onset_above_band_gap_eV": 0.16, "onset_of_direct_absorption_at_10_per_μm_eV": 4.49, "direct_absorption_at_589_nm_per_μm": 0, "efficiency_of_an_ideal_solar_cell_0.5_μm_thick_by_direct_absorption_percent": 0.0}, "ground_state": {"method": "r²SCAN+rVV10", "program": "dft", "energy_above_hull_meV_per_atom": 0, "magnetic_order": "none"}, "notes_on_the_results": {"notes": ["Every transition is moved up by 0.50 eV, which makes the least direct gap 4.01 eV, as in HSE06. The band gap in HSE06 is 3.99 eV, and without phonons nothing is absorbed between the two.", "The transition across r²SCAN+rVV10's least direct gap, at the zone-boundary point k = (0, 0, 1), is weak: its Kane energy 2|p|²/m is 0.42 eV, as a mean over polarisations (0.63 across c and 0.00 along c). That is summed over the 2 transitions within about 0.03 eV of the lowest. The first transition at that point whose mean Kane energy is 1 eV or more lies 0.36 eV higher.", "Some polarisation reaches 1 per μm at 4.13 eV, and at 4.28 eV all of them do, a spread of 0.15 eV. By axis, it is first reached at 4.13 eV across c and 4.28 eV along c.", "Up to 11 eV, the mean ε₂, smoothed by 0.1 eV, has peaks of 6.3 at 5.4 eV, 5.3 at 6.9 eV and 3.9 at 8.5 eV.", "Spin–orbit coupling, which is left out, narrows the least direct gap by 0.33 eV, and may move the onsets by as much."]}, "run_times": {"this_property": ["HSE06 single point with band energies (18 atoms, 16 k-points, bands at 4 k-points): 40 s on 16 vCPUs (Intel Xeon).", "r²SCAN+rVV10 single point with independent-particle optics (18 atoms, 32 k-points, 184 bands, k·p interpolation between the k-points): 1.9 min on 4 vCPUs (Intel Xeon).", "r²SCAN+rVV10 single point with independent-particle optics (18 atoms, 32 k-points, 1 k-point for the optics, 48 empty bands): 98 s on 4 vCPUs (Intel Xeon).", "Together these used 25 vCPU-minutes."]}}